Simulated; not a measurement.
{"formula": "CaCu2P2", "space_group": "P4/nmm", "property": "orbital make-up of the electronic states", "method": {"name": "r²SCAN, with Löwdin's projections of the states", "program": "our DFT code", "known_error": "In our tests on 61 crystals, our DFT code and VASP agreed within 0.05 eV on a centre and 1 point on a share nine times in ten, but another choice of orbitals often changes a share by 10 to 60% of itself, and typically moves a centre by 0.1 eV, or by 0.3 for an early metal's d and 0.7 for a metal's p."}, "notes": ["Our DFT code projects the states on free atoms' orbitals, made orthogonal by Löwdin's method, and our own script averages over energy, so counts and shares are approximate.", "A shell's centre is the mean energy of the middle 80% of its filled states, over all its element's atoms, and its marks are the means around their 10% and 90% points. Its count includes its share of the bonds, so a formally empty shell has one too.", "Energies are from the Fermi level, and states are counted down to −12 eV, or −17 for P 3p. A shell may have gaps between its marks, so its centre is a mean and needn't be a level. Weight in a distant band can pull a mark far out, and the centre too.", "Densities of states are of both spins, and are converged to about 5%, except beside narrow peaks and in dips. Those at the Fermi level are averaged over about 0.1 eV, so beside a steep edge they take in its tail.", "The rest of the states lies in shells that aren't named, such as most elements' outer s, or in no orbital, as between the atoms. Most metals' empty p shells aren't projected on, so their neighbours' counts and shares take in part of that weight.", "The empty d shell of Ca is projected on for the shares, and not for the counts.", "The d shell of Ca is wide enough to take in part of the neighbours' states, so its weight at the Fermi level can be too high."], "structure": {"origin_choice": 2, "cell": {"a": 4.012, "c": 9.761}, "sites": [["Ca", "2c", 0.25, 0.25, 0.246], ["Cu", "2a", 0.75, 0.25, 0], ["Cu", "2c", 0.25, 0.25, 0.6289], ["P", "2b", 0.75, 0.25, 0.5], ["P", "2c", 0.25, 0.25, 0.8644]], "relaxed_in": "r²SCAN", "starting_structure": "a calculated one from the Alexandria database"}, "values": {"filled_shells": {"Cu 3d": {"electrons_per_atom": 9.7, "centre_eV": -3.54, "lower_mark_eV": -5.0, "upper_mark_eV": -2.0}, "P 3p": {"electrons_per_atom": 4.2, "centre_eV": -3.88, "lower_mark_eV": -6.6, "upper_mark_eV": -0.8}}, "states_at_the_fermi_level_per_eV_per_atom": 0.31, "mean_states_per_eV_per_atom_in_ranges_from_the_fermi_level": {"−1.5 to 0 eV": 0.43, "−0.3 to 0 eV": 0.32, "0 to 0.3 eV": 0.24, "0 to 1.5 eV": 0.14}, "shares_at_the_fermi_level_percent": {"P 3p": 57, "Cu 3d": 25, "Ca 3d": 9, "the rest": 10}, "states_at_the_fermi_level_per_eV_per_atom_of_its_element": {"Ca 3d": 0.14, "Cu 3d": 0.19, "P 3p": 0.44}}, "ground_state": {"method": "r²SCAN", "program": "our DFT code", "energy_above_hull_meV_per_atom": 44, "magnetic_order": "none"}, "notes_on_the_results": {"notes": ["Within 1.5 eV of the Fermi level the density of states, per eV and atom and averaged over about 0.1 eV, is highest (0.61) at −1.25 eV. Within 1.5 eV of the Fermi level it is lowest (0.089) at +1.00 eV.", "The remaining notes are on the crystal's structure and ground state.", "Another structure of this formula, one from the Materials Project in space group I4/mmm, lies 24 meV per atom below the crystal."]}, "run_times": {"this_property": ["Our DFT code, r²SCAN single point with density of states, 2 runs (10 atoms, 324 k-points, 1,792-point k-mesh for the density of states): 12 to 15 s each on 16 vCPUs (AMD EPYC).", "Of these, the runs added for the analysis of the shells (methods run: r²SCAN) used 3.2 vCPU-minutes.", "Of these, the runs added for the analysis of the Fermi level (methods run: r²SCAN) used 4.0 vCPU-minutes.", "A calculation may also rest on runs that weren't added for it."]}}